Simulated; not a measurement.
{"material": "amorphous Sc₀.₇Zn₀.₃O₁.₃₅ on monolayer WS₂", "family": "amorphous insulators on monolayer channels", "design": {"channel": "WS2", "host": "Sc", "guest": "Zn", "share": 0.3, "nitrogen": 0}, "what": "one periodic stack of amorphous Sc₀.₇Zn₀.₃O₁.₃₅ and monolayer WS₂, with two interfaces", "formula": "Sc38W12Zn16H8O77S24", "method": "A stack is periodic, with one perfect trigonal prismatic sheet of 12 formula units between the two faces of a film of the insulator. The film was melted and quenched alone by the learned potential PET-MAD, with every mass set to 25 u, and four hydrogens on each face, which extra anions balance (two H₂O in an oxide). Restraints kept it within 21 Å, the anions apart, and each hydrogen on an anion near its face. That potential, with D3's dispersion, laid the sheet on the film and set the stack's height. Then r²SCAN+rVV10 relaxed its atoms for up to about eight steps at Γ, and r²SCAN at one other k-point lined up the sheet and the film's middle by the potentials at their atoms. The insulator's edges are medians over 6 cells of the glass alone, which PET-MAD quenched and r²SCAN relaxed. They are from PBE0 with 1/ε∞ of exact exchange, in one snapshot of PET-MAD's zero-point and 300 K vibrations. The sheet is cut from the 2H crystal, as r²SCAN+rVV10 relaxes that. Its edges are the free sheet's in HSE06, each moved as spin–orbit coupling moves r²SCAN's. The code is our DFT code, but for the crystal, the spin–orbit shifts and the glass's ε∞, which are VASP's.", "check_against_measurements": {"summary": "This method failed its check, against 20 barriers for holes by photoemission on MoS₂ and WS₂ of one or more layers. A change of insulator was 1.31 eV off (root mean square), where 0.5 was allowed and predicting no change gives 1.28. The values were 1.0 eV off, and the worst, one each of TiO₂ and ZnO, 2.5 eV. Three changes of channel on silica were 0.95 eV off, against 0.57. Six conduction edges by internal photoemission were from 0.4 eV too low to 1.4 eV too high. These figures are from before hydrogen was tethered to the anions in the melt. The channel's gap, which the barrier for electrons subtracts, is unchecked, as are the density, the permittivity and the bonds.", "properties": {}}, "caveats": ["The barriers rest on the dipoles of the film's faces, which the potential and the assumed amount of hydrogen set, and the standard errors leave that out. The potential feels no long-range field, and nothing keeps a film unpolarised. So a stack's barriers are for the film's middle, between faces whose own can differ by 2 eV. An insulator that is grown on a sheet may meet it quite differently, and its screening of the sheet's gap isn't included.", "A stack has a gap if r²SCAN gives it over 0.3 eV at its one k-point. The others are averaged in, and the mean is unsound if they are the majority.", "By our own rule, a cell is partly crystallised if its cations' strongest Bragg peak is over half a perfect crystal's. Glassy ones have 0.15 to 0.4 of it, and some lie between.", "The hybrid's gaps of these glasses can miss those of real films by about 2 eV either way. Silica's is 9.9 eV against a measured 8.9 (Afanas'ev and Stesmans, 2000).", "The quick quench leaves defects in some films, such as molecules of water, or silicon with under four anions."], "this_stack": {"electron_barrier_ev": 1.69, "hole_barrier_ev": 1.441, "r2scan_gap_at_one_k_point_ev": 2.269}, "mean_of_all_stacks": {"electron_barrier_ev": 2.009, "hole_barrier_ev": 1.124, "percent_with_a_gap": 100.0}, "partly_crystallised": false, "strongest_bragg_peak_of_the_cations": 0.18, "closest_pair_across_without_hydrogen": {"atoms": "S–O", "angstrom": 2.66}, "hydrogens_on_no_anion": 0, "quench_ps": 15.0, "structure_from_learned_potential": {"lattice_angstrom": [[10.97, 0.0, 0.0], [-5.485, 9.5, 0.0], [0.0, 0.0, 23.006]], "sites_fractional": [["W", 0.1721, 0.6554, 0.0612], ["S", 0.8375, 0.321, 0.9947], ["S", 0.8394, 0.3209, 0.1292], ["W", 0.3392, 0.9865, 0.0638], ["S", 0.0047, 0.6552, 0.9941], ["S", 0.0059, 0.6542, 0.1302], ["W", 0.1719, 0.1531, 0.0634], ["S", 0.8395, 0.8213, 0.9944], ["S", 0.8356, 0.8194, 0.1302], ["W", 0.3395, 0.4867, 0.0598], ["S", 0.0078, 0.1526, 0.9948], ["S", 0.0052, 0.1551, 0.1306], ["W", 0.5049, 0.8206, 0.0613], ["S", 0.1714, 0.4875, 0.9928], ["S", 0.1727, 0.4883, 0.1265], ["W", 0.5073, 0.3208, 0.0629], ["S", 0.171, 0.9855, 0.9966], ["S", 0.1712, 0.9861, 0.1319], ["W", 0.6714, 0.6534, 0.0615], ["S", 0.3398, 0.3164, 0.9946], ["S", 0.3398, 0.322, 0.1294], ["W", 0.8389, 0.9877, 0.0623], ["S", 0.5058, 0.654, 0.9927], ["S", 0.5035, 0.6524, 0.1285], ["W", 0.6724, 0.1534, 0.0635], ["S", 0.3383, 0.8228, 0.9939], ["S", 0.3386, 0.8184, 0.1303], ["W", 0.8388, 0.4886, 0.0623], ["S", 0.5073, 0.1536, 0.9969], ["S", 0.5062, 0.1544, 0.1317], ["W", 0.0036, 0.8197, 0.0634], ["S", 0.6722, 0.4863, 0.994], ["S", 0.6729, 0.4887, 0.1305], ["W", 0.0053, 0.3194, 0.0614], ["S", 0.6733, 0.9908, 0.9938], ["S", 0.6714, 0.9855, 0.1305], ["O", 0.231, 0.2369, 0.4416], ["O", 0.0616, 0.4524, 0.3523], ["O", 0.3996, 0.1338, 0.4079], ["O", 0.683, 0.7387, 0.554], ["Sc", 0.9373, 0.327, 0.5713], ["O", 0.9137, 0.2184, 0.8769], ["Sc", 0.4626, 0.0485, 0.3446], ["Sc", 0.4003, 0.8599, 0.5841], ["O", 0.0858, 0.6942, 0.4173], ["Zn", 0.7594, 0.4597, 0.5105], ["O", 0.8407, 0.7408, 0.7748], ["O", 0.0657, 0.5525, 0.5515], ["Zn", 0.7059, 0.0773, 0.8863], ["Sc", 0.7166, 0.7325, 0.7085], ["O", 0.5534, 0.9874, 0.2809], ["Zn", 0.9928, 0.7576, 0.7339], ["O", 0.1702, 0.4208, 0.6535], ["O", 0.3869, 0.6249, 0.3386], ["Sc", 0.2807, 0.1863, 0.3559], ["Zn", 0.6367, 0.1829, 0.471], ["O", 0.3848, 0.1576, 0.7849], ["Sc", 0.4667, 0.534, 0.2844], ["O", 0.9125, 0.4108, 0.6473], ["O", 0.4254, 0.7235, 0.8582], ["Sc", 0.2856, 0.8186, 0.7365], ["Sc", 0.8472, 0.2755, 0.35], ["O", 0.5022, 0.9786, 0.7445], ["Sc", 0.051, 0.6188, 0.6383], ["O", 0.1422, 0.1019, 0.829], ["O", 0.9388, 0.1838, 0.4084], ["O", 0.5285, 0.5357, 0.4774], ["O", 0.5277, 0.4591, 0.8592], ["Sc", 0.9949, 0.3402, 0.7123], ["Sc", 0.3596, 0.2655, 0.8572], ["Zn", 0.9565, 0.5605, 0.2913], ["Zn", 0.8386, 0.3266, 0.8235], ["Sc", 0.7864, 0.7631, 0.2922], ["O", 0.3179, 0.222, 0.661], ["Zn", 0.4366, 0.5698, 0.4128], ["O", 0.043, 0.1786, 0.7304], ["Sc", 0.4766, 0.229, 0.6009], ["Sc", 0.7559, 0.009, 0.4289], ["O", 0.8539, 0.6306, 0.6665], ["O", 0.3094, 0.8328, 0.5039], ["O", 0.9004, 0.2059, 0.2817], ["Sc", 0.0708, 0.0861, 0.493], ["O", 0.9628, 0.7325, 0.3107], ["O", 0.866, 0.5115, 0.836], ["O", 0.589, 0.7881, 0.4242], ["Sc", 0.2197, 0.1444, 0.741], ["Sc", 0.0854, 0.7223, 0.5049], ["Sc", 0.2051, 0.2828, 0.6028], ["O", 0.8529, 0.8692, 0.6376], ["O", 0.2714, 0.7449, 0.6476], ["O", 0.6595, 0.5529, 0.2817], ["Sc", 0.9912, 0.801, 0.3985], ["O", 0.8598, 0.9492, 0.4863], ["O", 0.6003, 0.2132, 0.6629], ["Zn", 0.0606, 0.5992, 0.8111], ["O", 0.2496, 0.3707, 0.8765], ["O", 0.8694, 0.668, 0.4997], ["O", 0.1576, 0.2647, 0.3294], ["O", 0.1138, 0.9285, 0.4752], ["O", 0.2546, 0.5451, 0.4413], ["O", 0.0606, 0.4179, 0.7926], ["Zn", 0.4619, 0.8428, 0.4593], ["O", 0.9615, 0.9421, 0.2537], ["O", 0.3987, 0.8617, 0.38], ["Sc", 0.5569, 0.831, 0.3307], ["O", 0.1903, 0.8027, 0.8148], ["O", 0.4532, 0.407, 0.3619], ["O", 0.6621, 0.4686, 0.584], ["Zn", 0.219, 0.5213, 0.524], ["O", 0.3663, 0.6883, 0.7465], ["Sc", 0.7118, 0.5512, 0.8132], ["Sc", 0.5592, 0.835, 0.7848], ["O", 0.1994, 0.7527, 0.2883], ["Zn", 0.3181, 0.011, 0.4766], ["O", 0.5975, 0.7418, 0.266], ["O", 0.5193, 0.5732, 0.6618], ["O", 0.2834, 0.4418, 0.2374], ["O", 0.354, 0.0943, 0.8981], ["Sc", 0.1335, 0.3436, 0.4065], ["O", 0.8004, 0.3087, 0.5164], ["Zn", 0.9078, 0.0298, 0.6852], ["O", 0.6623, 0.1209, 0.3917], ["Sc", 0.9648, 0.0789, 0.3136], ["Zn", 0.7391, 0.4205, 0.668], ["O", 0.5796, 0.6524, 0.7773], ["O", 0.6327, 0.9921, 0.5035], ["O", 0.6346, 0.4116, 0.7452], ["O", 0.3777, 0.3377, 0.556], ["O", 0.6366, 0.1827, 0.8484], ["O", 0.7037, 0.9172, 0.854], ["O", 0.1533, 0.94, 0.7101], ["O", 0.38, 0.6284, 0.5735], ["O", 0.8494, 0.1322, 0.6223], ["O", 0.7902, 0.2261, 0.7436], ["Sc", 0.1686, 0.9722, 0.6243], ["O", 0.3233, 0.0776, 0.2945], ["Sc", 0.3456, 0.6061, 0.6654], ["Sc", 0.5738, 0.1923, 0.766], ["O", 0.0226, 0.4879, 0.2313], ["O", 0.0785, 0.6388, 0.7249], ["Sc", 0.2191, 0.6573, 0.3697], ["O", 0.3565, 0.0129, 0.6039], ["O", 0.7756, 0.6883, 0.3876], ["O", 0.717, 0.9173, 0.7241], ["O", 0.1016, 0.0813, 0.5781], ["Zn", 0.4688, 0.4166, 0.7159], ["O", 0.0562, 0.7807, 0.5891], ["O", 0.7854, 0.4051, 0.325], ["Zn", 0.0979, 0.3783, 0.2736], ["O", 0.5804, 0.911, 0.6209], ["O", 0.478, 0.1762, 0.5157], ["Sc", 0.0932, 0.2608, 0.8248], ["Sc", 0.5147, 0.5468, 0.5693], ["Sc", 0.1241, 0.9134, 0.2778], ["Zn", 0.2088, 0.9678, 0.8434], ["O", 0.3147, 0.36, 0.7706], ["Sc", 0.4483, 0.3177, 0.4662], ["Sc", 0.7148, 0.7196, 0.4677], ["O", 0.6492, 0.3828, 0.4398], ["O", 0.0949, 0.3043, 0.532], ["Sc", 0.7423, 0.9474, 0.5697], ["Sc", 0.6719, 0.4779, 0.3611], ["Sc", 0.8396, 0.7067, 0.5895], ["O", 0.7766, 0.9291, 0.3454], ["Sc", 0.6695, 0.0695, 0.6804], ["O", 0.0876, 0.9896, 0.3562], ["Sc", 0.401, 0.5364, 0.826], ["H", 0.9402, 0.4138, 0.2124], ["H", 0.2565, 0.7466, 0.2577], ["H", 0.6225, 0.0276, 0.2504], ["H", 0.283, 0.4837, 0.2007], ["H", 0.7971, 0.9351, 0.8451], ["H", 0.4626, 0.7482, 0.897], ["H", 0.4427, 0.1004, 0.8873], ["H", 0.9489, 0.2726, 0.9122]]}, "structure_after_r2scan": {"lattice_angstrom": [[10.97, 0.0, 0.0], [-5.485, 9.5, 0.0], [0.0, 0.0, 23.006]], "sites_fractional": [["W", 0.1725, 0.6453, 0.0595], ["S", 0.8375, 0.3111, 0.9937], ["S", 0.8407, 0.311, 0.1286], ["W", 0.3401, 0.9772, 0.0619], ["S", 0.005, 0.645, 0.992], ["S", 0.0073, 0.6453, 0.129], ["W", 0.1734, 0.143, 0.0612], ["S", 0.84, 0.8108, 0.9919], ["S", 0.8369, 0.809, 0.129], ["W", 0.3393, 0.4763, 0.0582], ["S", 0.0082, 0.1425, 0.9926], ["S", 0.0066, 0.1443, 0.1292], ["W", 0.5055, 0.8101, 0.0598], ["S", 0.1714, 0.4778, 0.9906], ["S", 0.1734, 0.4785, 0.1254], ["W", 0.5078, 0.3101, 0.061], ["S", 0.1724, 0.9753, 0.9938], ["S", 0.1722, 0.9761, 0.1302], ["W", 0.6727, 0.6434, 0.0598], ["S", 0.3409, 0.3074, 0.9922], ["S", 0.3407, 0.3117, 0.128], ["W", 0.8401, 0.9771, 0.0607], ["S", 0.507, 0.644, 0.9911], ["S", 0.5045, 0.6421, 0.1272], ["W", 0.673, 0.1436, 0.0625], ["S", 0.3395, 0.8131, 0.9919], ["S", 0.3396, 0.8086, 0.129], ["W", 0.8401, 0.479, 0.0611], ["S", 0.5089, 0.1429, 0.9949], ["S", 0.5065, 0.1443, 0.1307], ["W", 0.0048, 0.8101, 0.0613], ["S", 0.6736, 0.4765, 0.9921], ["S", 0.6733, 0.4785, 0.1292], ["W", 0.0065, 0.3099, 0.0599], ["S", 0.6736, 0.9803, 0.9923], ["S", 0.6722, 0.9745, 0.1292], ["O", 0.2362, 0.2422, 0.4418], ["O", 0.0678, 0.4566, 0.3525], ["O", 0.4053, 0.1389, 0.4093], ["O", 0.6829, 0.7462, 0.5546], ["Sc", 0.9407, 0.336, 0.573], ["O", 0.9052, 0.2133, 0.8765], ["Sc", 0.47, 0.0552, 0.346], ["Sc", 0.39, 0.8515, 0.5862], ["O", 0.0865, 0.6944, 0.4188], ["Zn", 0.7609, 0.466, 0.5116], ["O", 0.8369, 0.7471, 0.7791], ["O", 0.0701, 0.5598, 0.5547], ["Zn", 0.699, 0.0723, 0.8782], ["Sc", 0.7223, 0.7352, 0.708], ["O", 0.5544, 0.9901, 0.2804], ["Zn", 0.9901, 0.76, 0.7399], ["O", 0.1592, 0.4135, 0.6532], ["O", 0.3872, 0.6266, 0.3379], ["Sc", 0.285, 0.1892, 0.3569], ["Zn", 0.6422, 0.1889, 0.4719], ["O", 0.38, 0.1593, 0.7848], ["Sc", 0.47, 0.5344, 0.2854], ["O", 0.9056, 0.4157, 0.6489], ["O", 0.4346, 0.7328, 0.8596], ["Sc", 0.2793, 0.818, 0.7381], ["Sc", 0.8545, 0.2819, 0.3496], ["O", 0.4963, 0.976, 0.7432], ["Sc", 0.0464, 0.6234, 0.641], ["O", 0.1418, 0.1053, 0.8307], ["O", 0.9463, 0.1846, 0.4068], ["O", 0.5276, 0.5388, 0.4789], ["O", 0.5218, 0.4648, 0.8597], ["Sc", 0.9867, 0.3403, 0.7133], ["Sc", 0.3554, 0.2703, 0.857], ["Zn", 0.9651, 0.5664, 0.2903], ["Zn", 0.832, 0.3287, 0.8233], ["Sc", 0.7889, 0.7649, 0.2927], ["O", 0.286, 0.1953, 0.6571], ["Zn", 0.4412, 0.5753, 0.4125], ["O", 0.0352, 0.1792, 0.7348], ["Sc", 0.4593, 0.2164, 0.6028], ["Sc", 0.7602, 0.0124, 0.4259], ["O", 0.8461, 0.6395, 0.67], ["O", 0.3126, 0.8344, 0.5041], ["O", 0.9069, 0.2111, 0.2811], ["Sc", 0.0695, 0.0848, 0.4883], ["O", 0.9647, 0.7338, 0.3125], ["O", 0.8617, 0.5128, 0.8399], ["O", 0.5905, 0.7914, 0.4231], ["Sc", 0.2141, 0.1454, 0.7412], ["Sc", 0.0867, 0.7264, 0.5064], ["Sc", 0.1981, 0.2801, 0.5997], ["O", 0.859, 0.8781, 0.6381], ["O", 0.2665, 0.74, 0.6519], ["O", 0.6631, 0.5543, 0.2821], ["Sc", 0.9911, 0.801, 0.4001], ["O", 0.8594, 0.9472, 0.483], ["O", 0.5913, 0.2152, 0.6647], ["Zn", 0.056, 0.5997, 0.814], ["O", 0.2441, 0.3748, 0.876], ["O", 0.8722, 0.6755, 0.4988], ["O", 0.1644, 0.2692, 0.3288], ["O", 0.1185, 0.9306, 0.4747], ["O", 0.2595, 0.5509, 0.4418], ["O", 0.0524, 0.4172, 0.794], ["Zn", 0.4686, 0.8518, 0.4597], ["O", 0.9675, 0.9437, 0.254], ["O", 0.4028, 0.8667, 0.3802], ["Sc", 0.5582, 0.8328, 0.3291], ["O", 0.1863, 0.8036, 0.817], ["O", 0.4578, 0.4108, 0.363], ["O", 0.6708, 0.4853, 0.5846], ["Zn", 0.22, 0.5263, 0.5238], ["O", 0.3578, 0.6818, 0.7499], ["Sc", 0.71, 0.5562, 0.817], ["Sc", 0.5544, 0.8326, 0.7817], ["O", 0.1987, 0.7533, 0.2893], ["Zn", 0.3227, 0.0144, 0.4781], ["O", 0.5992, 0.7412, 0.2658], ["O", 0.5158, 0.575, 0.6621], ["O", 0.2902, 0.4437, 0.2359], ["O", 0.3608, 0.1042, 0.898], ["Sc", 0.1401, 0.3489, 0.4066], ["O", 0.8044, 0.3167, 0.5176], ["Zn", 0.904, 0.0352, 0.6864], ["O", 0.6693, 0.129, 0.3909], ["Sc", 0.9696, 0.0825, 0.3132], ["Zn", 0.7317, 0.4267, 0.6671], ["O", 0.5726, 0.6449, 0.7745], ["O", 0.6429, 0.0017, 0.5005], ["O", 0.6367, 0.4155, 0.7483], ["O", 0.3802, 0.3399, 0.5585], ["O", 0.6301, 0.1831, 0.8476], ["O", 0.7039, 0.9137, 0.8504], ["O", 0.1497, 0.9368, 0.7127], ["O", 0.3764, 0.63, 0.5767], ["O", 0.8498, 0.1391, 0.6239], ["O", 0.7826, 0.2251, 0.7439], ["Sc", 0.1563, 0.9762, 0.6261], ["O", 0.3265, 0.079, 0.2963], ["Sc", 0.3359, 0.5974, 0.6676], ["Sc", 0.5678, 0.1938, 0.764], ["O", 0.0224, 0.4837, 0.2305], ["O", 0.0712, 0.6381, 0.7278], ["Sc", 0.2231, 0.662, 0.3718], ["O", 0.3415, 0.0041, 0.6037], ["O", 0.7751, 0.6909, 0.3874], ["O", 0.7106, 0.9166, 0.7215], ["O", 0.0922, 0.0799, 0.5728], ["Zn", 0.4827, 0.446, 0.7264], ["O", 0.052, 0.781, 0.5904], ["O", 0.7934, 0.4113, 0.3248], ["Zn", 0.1073, 0.3836, 0.274], ["O", 0.5797, 0.9219, 0.6166], ["O", 0.4808, 0.1787, 0.5176], ["Sc", 0.0845, 0.2579, 0.8255], ["Sc", 0.5152, 0.5516, 0.5707], ["Sc", 0.1273, 0.9155, 0.2807], ["Zn", 0.2151, 0.9749, 0.8436], ["O", 0.3108, 0.3614, 0.7704], ["Sc", 0.4507, 0.322, 0.4681], ["Sc", 0.7147, 0.7233, 0.4676], ["O", 0.6518, 0.3873, 0.4412], ["O", 0.0948, 0.3113, 0.5301], ["Sc", 0.7452, 0.9552, 0.5679], ["Sc", 0.6766, 0.4802, 0.3615], ["Sc", 0.8387, 0.7119, 0.5894], ["O", 0.7782, 0.9319, 0.3435], ["Sc", 0.6641, 0.0708, 0.6789], ["O", 0.089, 0.9934, 0.3581], ["Sc", 0.3903, 0.5398, 0.8265], ["H", 0.9366, 0.3998, 0.2188], ["H", 0.2641, 0.7551, 0.2607], ["H", 0.6296, 0.0351, 0.2526], ["H", 0.293, 0.4952, 0.2015], ["H", 0.7969, 0.9321, 0.8399], ["H", 0.4925, 0.7602, 0.894], ["H", 0.4518, 0.1161, 0.8856], ["H", 0.9371, 0.2664, 0.9122]]}, "definitions": "The barrier for holes is the channel's valence edge less the insulator's, and that for electrons is the insulator's conduction edge less the channel's. By our own rule, the glass's valence edge passes over one filled level for every 20 anions, which in oxides usually puts it 0.2 to 0.7 eV under the highest, and with nitrogen can put it further. Its conduction edge passes over up to as many empty levels that are spread over fewer than ten atoms.", "run_times": ["r²SCAN and HSE06 on the channel in our DFT code, 2 runs (3 to 12 atoms): 22 to 28 s each on 16 vCPUs (AMD EPYC, Intel Xeon).", "melt, quench and vibrations of the glass with PET-MAD, 6 runs (115 atoms): 2,001 to 2,467 s each on 4 vCPUs (AMD EPYC).", "r²SCAN relaxation of the glass in our DFT code, 6 runs (115 atoms): 135 to 514 s each on 16 vCPUs (AMD EPYC, Intel Xeon).", "levels of the glass in our DFT code, once with HSE06 and twice with dielectric-dependent PBE0, 6 runs (115 atoms): 299 to 653 s each on 16 vCPUs (AMD EPYC, Intel Xeon).", "melt and quench of the film with PET-MAD, 16 runs (139 atoms): 829 to 2,137 s each on 4 vCPUs (AMD EPYC, Intel Xeon).", "relaxation of the sheet on the film with PET-MAD and D3, 16 runs (175 atoms): 298 to 746 s each on 4 vCPUs (AMD EPYC, Intel Xeon).", "r²SCAN+rVV10 relaxation of the stack in our DFT code, 16 runs (175 atoms): 51 to 235 s each on 16 vCPUs (AMD EPYC, Intel Xeon)."]}